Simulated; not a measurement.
{"material": "amorphous B₆₈H₂₇N₅ at 1.881 g/cm³", "nominal_atomic_percent": {"B": 68.0, "H": 27.0, "N": 5.0}, "how_its_cells_were_made": "Learned potentials (NEPs) cooled 6 melts of about 122 atoms (starting temperature 2300 to 2600 K) at 4.9 to 21 K/ps, at the stated density. Of several coolings of each, the amorphous one of lowest energy was annealed by the learned potential PET-MAD. The amorphous ones were 6 from NEP89. VASP, in r²SCAN+rVV10 without spin, then relaxed each glass's atoms at 0 K. Springs hindered gas molecules from forming while it was hot. The density is an input. So fast a quench leaves far more dangling bonds than a real film has, and the composition may really crystallise or unmix.", "caution": "Some of these results are doubtful; see the notes after them.", "remarks": ["The cells together hold free molecules, which a real film might lose: 1 H3N."], "cell": "Number 3 of 5. One cell's values scatter about the glass's.", "atoms_in_the_cell": {"B": 83, "H": 33, "N": 6}, "structure": {"method": "A learned potential's quench, last relaxed in r²SCAN+rVV10 by our DFT code.", "cubic_cell_side_angstrom": 9.639, "positions_angstrom": {"B": [[8.11, 5.47, 8.61], [8.75, 9.58, 2.38], [8.88, 7.82, 2.68], [8.65, 0.15, 9.11], [5.06, 8.22, 1.69], [9.17, 6.5, 5.62], [7.61, 9.35, 1.01], [4.66, 6.93, 6.58], [3.68, 7.06, 2.15], [9.56, 1.93, 0.38], [8.04, 7.12, 8.04], [9.54, 7.07, 1.13], [6.46, 7.88, 8.5], [4.82, 0.84, 9.28], [5.11, 7.2, 9.59], [0.46, 5.21, 3.25], [9.16, 0.23, 7.32], [8.7, 1.89, 8.32], [7.77, 2.73, 0.21], [4.82, 7.82, 7.96], [3.25, 1.32, 5.84], [0.3, 8.4, 0.14], [7.58, 6.68, 3.1], [4.68, 2.59, 3.02], [2.93, 0.68, 4.07], [8.27, 1.6, 2.96], [0.72, 2.53, 8.69], [8.32, 5.16, 3.53], [0.01, 0.25, 0.92], [3.28, 7.36, 3.93], [8.02, 9.33, 6.02], [3.58, 1.27, 2.54], [8.49, 4.99, 6.1], [1.81, 1.78, 3.04], [2.74, 2.98, 5.63], [6.62, 7.9, 0.59], [3.23, 9.62, 9.54], [3.06, 2.94, 2.59], [6.14, 6.84, 5.76], [7.84, 7.04, 1.44], [3.56, 8.97, 5.26], [9.21, 6.64, 3.93], [4.88, 7.76, 4.91], [7.55, 5.36, 1.87], [8.76, 2.79, 1.7], [3.46, 7.95, 9.01], [4.96, 7.48, 3.21], [7.02, 0.51, 2.4], [2.27, 8.74, 4.16], [0.26, 1.47, 2.17], [6.17, 6.63, 4.01], [7.43, 4.55, 0.34], [6.37, 0.29, 6.43], [2.06, 3.26, 4.04], [1.79, 1.73, 4.84], [5.21, 1.29, 5.57], [5.73, 9.37, 7.87], [3.42, 8.39, 1.1], [5.34, 9.39, 4.86], [5.36, 2.57, 4.54], [8.87, 8.0, 6.76], [8.79, 5.59, 0.7], [5.48, 5.35, 6.49], [9.07, 4.41, 2.06], [9.52, 3.42, 7.5], [0.8, 6.89, 2.61], [3.87, 3.56, 4.29], [7.5, 3.1, 8.03], [7.79, 1.33, 6.66], [4.37, 2.62, 6.03], [9.25, 8.4, 8.32], [7.23, 7.78, 6.59], [4.74, 1.01, 3.84], [2.23, 7.98, 2.59], [6.9, 9.41, 9.21], [6.39, 5.18, 5.07], [6.97, 2.2, 1.73], [4.26, 0.32, 1.28], [5.72, 9.32, 3.13], [6.31, 0.92, 0.78], [0.72, 5.51, 1.47], [4.0, 9.33, 7.98], [0.78, 8.5, 1.77]], "H": [[1.21, 8.7, 4.72], [5.73, 5.35, 3.94], [0.62, 0.56, 7.04], [3.47, 5.31, 7.34], [5.3, 3.31, 1.15], [8.29, 1.99, 4.07], [5.0, 6.04, 0.16], [2.28, 3.73, 6.42], [5.87, 5.01, 7.54], [1.7, 2.1, 8.18], [2.91, 6.33, 4.36], [3.43, 5.35, 5.67], [6.34, 3.04, 7.8], [2.57, 7.22, 8.66], [8.35, 9.43, 4.88], [4.67, 3.12, 7.05], [3.64, 5.93, 1.78], [2.18, 9.43, 6.85], [0.71, 3.81, 8.6], [4.04, 4.72, 4.2], [6.82, 5.23, 9.05], [6.49, 2.86, 4.43], [0.78, 1.33, 5.3], [0.38, 3.34, 6.43], [1.7, 5.22, 0.88], [6.09, 4.04, 2.33], [8.14, 2.09, 5.82], [0.28, 7.48, 6.2], [4.74, 1.99, 8.96], [2.99, 3.66, 1.64], [1.21, 4.8, 5.1], [2.23, 0.59, 9.47], [0.93, 8.26, 8.65]], "N": [[3.16, 0.0, 6.66], [5.74, 3.11, 2.05], [3.94, 5.62, 6.51], [8.33, 4.38, 7.51], [1.26, 4.46, 4.15], [7.75, 4.67, 4.89]]}}, "density": {"method": "It's an input.", "g_per_cm3": 1.88}, "pressure": {"method": "The static pressure at that density, in r²SCAN+rVV10 by our DFT code.", "known_error": "It was within 1.5 GPa of VASP's in 19 films. It depends on the quench, and isn't a prediction of a deposited film's stress.", "gpa": 1.3}, "thermal_conductivity": {"method": "Calculated by the harmonic theory of Allen and Feldman, in r²SCAN+rVV10 without spin, by our plane-wave PAW DFT code. That relaxed the cell's atoms again at its volume, to 0.003 eV/Å, and found its force constants by perturbation theory, at 500 eV and the k-point (¼, ¼, ¼). They were interpolated to 4×4×4 wavevectors, with the long-ranged forces of the Born charges. A mode's diffusivity sums its couplings to the others by the heat flux, and we gave that sum's delta function a Gaussian's standard deviation of 2.1 meV, which is four spacings of the lower half of the modes. The modes have Bose–Einstein statistics, and the structure is frozen at every temperature. Anharmonicity, the long free paths of sound waves, any electrons' heat and a film's interfaces are left out.", "known_error": "It failed its check, and can read far too low. For 17 films of silicon nitride, silicon and carbon at room temperature, it gave a median 0.7 of the measured value, and 0.4 to 1.0 for eight in ten. It told them apart no better than one constant does. Hydrogenated silicon came out at a third of the measured value, and a bulk diamond-like carbon at under a tenth. Three carbon films read 0.8 to 1.5 at room temperature, and 0.4 to 0.9 at 100 K.", "cautions": ["Some of these results are doubtful; see the notes after them."], "at_300_k_w_per_m_k": 0.935, "along_x_y_and_z_at_300_k_w_per_m_k": [0.749, 0.94, 1.12], "by_temperature_w_per_m_k": {"100 K": 0.335, "150 K": 0.528, "200 K": 0.694, "250 K": 0.828, "300 K": 0.935, "400 K": 1.08, "500 K": 1.17, "600 K": 1.23}, "notes_on_the_results": {"cautions": ["In this cell, halving or doubling the Gaussian changes the value at 100 K by 24%."]}}, "dielectric_response": {"method": "Perturbation theory in r²SCAN+rVV10 by our DFT code, on a shifted 2×2×2 mesh, with the ions' part from the harmonic modes at Γ. One soft mode can dominate that part in a cell.", "known_error": "These weren't checked against measurements, and defect levels in a quenched cell's gap can inflate them. In 16 cells the electronic constant was a median 7% above that of a method in VASP, and the static one 11%.", "electronic_dielectric_constant": 8.77, "static_dielectric_constant": 12.8, "mean_born_charges_e": {"B": 0.19, "H": -0.14, "N": -1.79}}, "notes_on_the_results": {"caution": ["Some or all of this glass's cells have partly unmixed, into domains about as wide as a cell. So the values can depend on the cell's size, and needn't be a uniform glass's."], "remarks": ["One melt gave no relaxation. The relaxation stalled."]}, "run_times": ["r²SCAN+rVV10 relaxation, perturbation theory with a field and Allen–Feldman sums in our DFT code (122 atoms): 597 s on 16 vCPUs (AMD EPYC)."]}